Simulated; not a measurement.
{"formula": "Ba2ZnReO6", "space_group": "Fm-3m", "property": "effective masses", "method": {"name": "r²SCAN without spin–orbit coupling or phonons, as the bare bands' conductivity masses, averaged over each edge's carriers at 300 K", "program": "The DFT code and BoltzTraP2 26.3.1", "known_error": "We have no test on magnets, whose masses depend strongly on the functional."}, "notes": ["The distance to the next band is the least at one k-point, among the states within 0.1 eV of the edge.", "The masses are averaged over magnetic domains.", "A density-of-states mass is that of one band with both spins which would hold as many carriers.", "Spin–orbit coupling on its heavy atoms can change the masses markedly.", "The moments are held in their order, which a real crystal may have lost at 300 K. Another order, even of nearly the same energy, can halve or double a heavy mass.", "Coordinates of k are in the reciprocal axes of the conventional cell.", "The remaining notes are on the crystal's structure and ground state.", "The magnetic orders were compared without spin–orbit coupling, which is strong on Re, and can change which is lowest.", "r²SCAN can choose the wrong magnetic order, or give one to a crystal that really has none."], "caution": "Some of these results are doubtful; see the notes after them.", "values": {"electron_mass_mₑ": 2.6, "electron_density_of_states_mass_mₑ": 6.3, "effective_density_of_conduction_states_at_300_K_per_cm3": 4e+20, "conduction_bottom_at": "near k = (0.52, 0.32, 0.32)", "distance_to_the_next_conduction_band_of_its_spin_eV": 0.0, "distance_to_the_conduction_bottom_of_the_other_spin_eV": 0.21, "hole_mass_mₑ": 3.0, "hole_density_of_states_mass_mₑ": 9.3, "effective_density_of_valence_states_at_300_K_per_cm3": 7.1e+20, "valence_top_at": "near k = (0.46, 0.46, 0)", "distance_to_the_next_valence_band_of_its_spin_eV": 2.4, "distance_to_the_valence_top_of_the_other_spin_eV": 2.42}, "structure": {"cell": {"a": 8.102}, "sites": [["Ba", "8c", 0.25, 0.25, 0.25], ["Zn", "4a", 0, 0, 0], ["Re", "4b", 0.5, 0.5, 0.5], ["O", "24e", 0.2623, 0, 0]], "relaxed_in": "r²SCAN", "starting_structure": "a calculated one from the Materials Project"}, "ground_state": {"method": "r²SCAN", "program": "dft", "energy_above_hull_meV_per_atom": 3, "magnetic_order": "ferromagnetic"}, "notes_on_the_results": {"notes": ["HSE06 puts the conduction bottom near k = (0.58, 0.21, 0.21), so the electrons' masses may differ from these.", "HSE06 puts the valence top at W, so the holes' masses may differ from these.", "The gap of these bands, 0.16 eV, is well under HSE06's, 1.34, but HSE06 can overstate the gaps of such compounds, so either may be the nearer.", "The real crystal may be a metal, without these band edges.", "The remaining notes are on the crystal's structure and ground state.", "A distortion to a lower symmetry strains the crystal by up to 0.5% and shifts atoms by up to 0.01 Å, which is averaged out in the structure that is given.", "Without a U, the gap in r²SCAN of a compound with moments on an open d shell can be several times too narrow."]}, "run_times": {"this_property": ["r²SCAN single point with band energies, 6 runs (10 atoms, 7×7×7 k-mesh, spin-polarised): from 8 s (bands at 44 k-points) to 37 s (bands at 320 k-points) on 16 vCPUs, summing to 1.7 min.", "r²SCAN single point with band energies (10 atoms, 7×7×7 k-mesh, bands at 2 k-points, spin-polarised): 21 s on 4 vCPUs (AMD EPYC).", "BoltzTraP2, band interpolation and Boltzmann transport (10 atoms, 4 bands, 805 irreducible k-points): 31 s on 4 vCPUs (AMD EPYC).", "Together these used 31 vCPU-minutes."]}}